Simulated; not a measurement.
{"formula": "YbIrF7", "space_group": "P2_1", "property": "band gap", "method": {"name": "HSE06, without phonons or spin–orbit coupling", "program": "dft", "known_error": "In our one test on a magnet of a 4d or 5d metal HSE06's gap was about 2 eV wider than the measured one, and in 44 magnetic insulators of 3d metals it missed by 0.7 eV on average."}, "notes": ["HSE06 with spin–orbit coupling isn't set up here for magnets.", "Spin–orbit coupling, which is left out, splits a partly filled f shell, and may change this gap markedly.", "Coordinates of k are in the reciprocal axes of the conventional cell.", "The remaining notes are on the crystal's structure and ground state.", "r²SCAN binds trivalent Yb too weakly, by about 0.6 eV for each Yb atom beyond its usual error, and divalent YbCl₂ by 0.4, in our tests against measurement. It also puts Yb's filled 4f levels too high, which narrows the gap of a compound of divalent Yb or closes it.", "The ground state's two gaps alone don't show whether spin–orbit coupling has inverted the bands.", "The magnetic orders were compared without spin–orbit coupling, which is strong on Ir, and can change which is lowest.", "r²SCAN can choose the wrong magnetic order, or give one to a crystal that really has none."], "caution": "The crystal's structure or ground state is in some doubt; see the notes after the results.", "values": {"band_gap_eV": 2.17, "gap_type": "direct", "valence_top_at": "zone-boundary point k = (0.5, 0, 0)", "conduction_bottom_at": "zone-boundary point k = (0.5, 0, 0)", "least_direct_gap_eV": 2.17, "band_gap_with_spin_orbit_eV": null}, "structure": {"cell": {"a": 5.801, "b": 5.487, "c": 8.099, "beta": 103.82}, "sites": [["Yb", "2a", 0.1461, 0, 0.1912], ["Ir", "2a", 0.3217, 0.9879, 0.7259], ["F", "2a", 0.0579, 0.2956, 0.0147], ["F", "2a", 0.1319, 0.2798, 0.709], ["F", "2a", 0.0356, 0.7828, 0.6881], ["F", "2a", 0.2854, 0.9884, 0.4841], ["F", "2a", 0.3716, 0.9733, 0.967], ["F", "2a", 0.384, 0.682, 0.2438], ["F", "2a", 0.4943, 0.1953, 0.2654]], "relaxed_in": "r²SCAN", "starting_structure": "a guess, made by putting other elements into another crystal's structure, and relaxing or resizing it with learned potentials"}, "ground_state": {"method": "r²SCAN", "program": "dft", "energy_above_hull_meV_per_atom": 0, "band_gap_eV": 0.19, "band_gap_with_spin_orbit_eV": 0.12, "magnetic_order": "ferromagnetic", "kind_of_order_is_decided_in_this_method": false}, "notes_on_the_results": {"notes": ["Both edges belong to the minority spin.", "The remaining notes are on the crystal's structure and ground state.", "The crystal's relaxation moved far from the starting structure.", "The magnetic order is undecided, since the lowest states are too close to rank with confidence.", "The gap depends on the order: in r²SCAN and on the same k-points, another state, with opposed spins and no net moment, has a gap that is 0.07 eV wider."]}, "run_times": {"this_property": ["HSE06 single point with band energies (18 atoms, 36 k-points, bands at 7 k-points, spin-polarised): 19 min on 16 vCPUs (Intel Xeon)."]}}